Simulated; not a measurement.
{"formula": "ZrRh2Pt", "space_group": "P4/mmm", "property": "surface energy and work function", "of": {"face": "(0 0 1)", "termination": "half a plane of Rh, with ZrPt at 1.95 Å beneath it as cut"}, "method": {"name": "r²SCAN on a slab", "program": "dft", "known_error": "In our r²SCAN tests, work functions were 0.2 eV too low on average and up to 0.7 (37 faces of 16 crystals), and five elements' mean surface energies within 21% of measurement; compounds' are untested."}, "notes": ["The surface stress is rough: in our test on one face of a metal, it went from 0.8 to 1.9 N/m with the mesh and the thickness.", "The cut leaves half of one plane on each side, and a face that ends in a whole plane can have very different values.", "The cut breaks 25.2 Rh–Pt (2.79 Å), 25.2 Zr–Rh (2.79 Å) and 12.6 Rh–Rh (2.82 Å) bonds per nm², for the two new faces together.", "The slab is bare and stoichiometric. A learned potential (PET-OMat) chose its cut and starting positions, from which r²SCAN relaxed it. A reconstruction may have been missed, and no other thickness was tried.", "The values leave out spin–orbit coupling."], "values": {"surface_energy_J_per_m2": 2.64, "work_function_eV": 4.21, "tensile_surface_stress_averaged_over_directions_N_per_m": 1.0, "outer_atoms_move_out_from_slab_middle_A": {"Rh": -0.23}}, "structure": {"cell": {"a": 3.986, "c": 3.896}, "sites": [["Zr", "1a", 0, 0, 0], ["Rh", "2e", 0, 0.5, 0.5], ["Pt", "1c", 0.5, 0.5, 0]], "relaxed_in": "r²SCAN", "starting_structure": "a calculated one from the Alexandria database", "slab": {"atoms": 32, "thickness_A": 15.6, "surface_cell": {"a": 5.64, "b": 5.64, "gamma": 90.0}}}, "ground_state": {"method": "r²SCAN", "program": "dft", "energy_above_hull_meV_per_atom": 0, "magnetic_order": "none"}, "notes_on_the_results": {"notes": ["Another cut of this face gives 2.5 J/m², as the mean of its two sides."]}, "run_times": {"this_property": ["The learned potential PET-OMat, first guess at the structure, which DFT may not use (4 atoms): 9 s on 4 vCPUs (AMD EPYC).", "The learned potential PET-OMat, screening and relaxations of candidate slabs, 3 runs (at most 112 atoms): from 20 s (1 face) to 64 s (13 faces) on 16 vCPUs, summing to 1.8 min.", "r²SCAN relaxation in a fixed cell, 5 runs (cell with vacuum): from 27 s (16 atoms, 100 k-points, 3 steps) to 61 s (16 atoms, 100 k-points, 5 steps) on 16 vCPUs (Intel Xeon), summing to 3.5 min.", "r²SCAN single point, 5 runs: from 14 s (8 atoms, 1,700 k-points) to 1.8 min (32 atoms, 100 k-points, cell with vacuum) on 16 vCPUs (Intel Xeon), summing to 4.1 min.", "r²SCAN single point, 5 runs: from 20 s (4 atoms, 3,332 k-points) to 58 s (16 atoms, 196 k-points, cell with vacuum) on 4 vCPUs (Intel Xeon), summing to 3.2 min.", "Together these used 2.7 vCPU-hours.", "These runs were for 5 cuts of its faces together."]}}